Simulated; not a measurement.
{"property": "hyperfine couplings of a paramagnetic defect, as ESR and ENDOR would see them", "host": "rock-salt MgO", "formula": "MgO", "defect": "Li on a site of Mg next to N on a site of O", "symbol": "Li_Mg–N_O", "charge": 3, "spin_S": "1/2", "method": "Every coupling is calculated by DFT, and not measured, in the plane-wave PAW program VASP 6.6.1 (a patched build), with the tensors as in Szász, Hornos, Marsman and Gali (Phys. Rev. B 88, 075202). Each is under its method's name: the screened hybrid HSE06; DD-PBE0, an unscreened hybrid with a share of 1/ε∞ = 0.333 of exact exchange (with ε∞ from r²SCAN in our DFT code); the meta-GGA r²SCAN; or the GGA PBEsol. With less exact exchange a trapped carrier tends to spread further. The cell has 160 sites, on r²SCAN's lattice from our DFT code, with the Γ point alone, a cutoff of 435 eV and the PAW files Li_sv_GW, Mg_pv, N and O. The starting structure and the spin came from an earlier search over sites, shapes and spins, in r²SCAN and HSE06 in our DFT code. HSE06 relaxed it at that spin, aiming at forces under 0.05 eV/Å. Each method was then made self-consistent at that one structure and spin, from HSE06's orbitals. The contact term includes VASP's perturbative term for the core's polarisation at N and O, which VASP finds with a GGA's potential in every method. It leaves out the frozen core's polarisation at Mg. The calculation is scalar-relativistic, with no spin–orbit coupling, and so has no g shift and no orbital term. It has no vibrations either. Nuclear spins, moments and abundances are from EasySpin's table, after Stone (IAEA INDC(NDS)-0658 and 0650).", "lab_check": "For nuclei other than transition-metal guests' own, the method passed its check against 73 measured couplings of 45 centres: HSE06's median error in a coupling's size was 7%, with 65 within 30%. DD-PBE0's was 7%, r²SCAN's 10% and PBEsol's 19%. HSE06's median error in 16 measured quadrupole couplings' sizes was 8%, and 58 of 71 centres had the point group of their source's model. Signs weren't checked, and many of the measured values were read from abstracts or from others' tables. Another 8 measured centres have no finished calculation.", "known_error": "In tests in HSE06 on a few centres, the largest coupling of the atom with the most spin changed by up to 7% in a cell twice as large (5 centres, in SiC, AlN, Si₃N₄ and HfO₂), by up to 3% with a higher cutoff and finer grids (9 centres), and by under 1% when relaxed further (10). In the first two of those tests, weaker couplings changed by up to 11% and 6%. All of those were at the Γ point. For five more centres in smaller cells of InGaZnO₄, In₂O₃ and ZnO, three of them at a mean-value point, the higher cutoff and finer grids changed none by over 4%. In narrower gaps the spin reaches further, and the errors are larger: for Se⁺ in Si, in PBEsol, 512 sites on a mesh changed the nearest Si's coupling by about 20%, and a weaker one by over a factor of two. Each PAW file was tested on a few small radicals or free ions, against all-electron X2C in PySCF in the same functional, with the coupling's operator by our own code. Each isotope below has VASP's error in a for the worst test with s-like spin, and for the worst with pure p or d spin, whose a comes from polarisation alone, where there was such a test. Those errors are percentages of the all-electron HSE06 value, and a positive one lies on the side away from zero. With p or d spin, much of r²SCAN's and PBEsol's difference from HSE06 in a is this error in the core's treatment, so b and the atoms' spins compare the functionals more fairly. The field gradients weren't tested in that way. Quadrupole couplings of B, Zn, Ga, Ge and In may be somewhat off. Searching 61 defects again, with three times the random moves, found a lower state at 7 of their 183 stable charges (4%).", "definitions": "Couplings are for H = S·A·I, with the state's whole spin S, and include the sign of the isotope's magnetic moment. The isotropic part a is the contact term. The axial part b is half of the dipolar principal value of largest size, so an axial tensor has a + 2b along its axis and a − b across it. At g = 2, 28.0 MHz splits a line by 1 mT. Vzz is the electric field gradient's principal value of largest size, and η is |Vxx − Vyy|/|Vzz|. In the methods other than HSE06, b and Vzz are from the principal values whose axes lie nearest to HSE06's. An atom's spin is the net spin, in electrons, of all the space that is nearer to it than to any other atom, so a vacancy's is shared among its neighbours. The parts by angular momentum are those within its PAW sphere, which misses much of a diffuse orbital and can take in some of a neighbour's. Places are in Å from the defect's middle. They and the axes are in the Cartesian frame of the primitive cell below. A small v is a vacancy.", "notes": ["The quadrupole coupling of Li may be somewhat too large. "], "structure_in_HSE06": {"in_words": "One Li lies 0.76 Å from a 6-fold site of Mg, with 5 O at 1.84 to 2.39 Å, 1 N at 1.86 Å and 3 Mg at 2.45 Å. One N lies between the sites, with 2 O at 1.36 Å, 1 Li at 1.86 Å and 3 Mg at 2.34 to 2.46 Å. A 6-fold site of O is empty, 2.60 Å from the Li and 1.64 Å from the N. Those two atoms are 1.86 Å apart.", "atoms_as_element_x_y_z_spin": ["Li -1.22 -0.50 -0.50 0.03", "N -0.09 0.55 0.55 0.59", "O -0.64 1.73 0.15 0.16", "O -0.64 0.15 1.73 0.16", "O -0.79 -2.24 -0.08 0.00", "O -0.79 -0.08 -2.23 0.00", "O -2.97 -0.07 -0.07 0.00", "Mg 1.27 -0.07 -2.33 0.00", "Mg 1.27 -2.33 -0.06 0.00", "Mg 1.43 -0.02 2.23 0.00", "Mg 1.43 2.24 -0.02 0.00", "Mg 3.62 -0.06 -0.05 0.00", "Mg -0.79 -2.20 -2.20 0.00", "Mg -2.93 -0.06 -2.19 0.00", "Mg -2.94 -2.20 -0.06 0.00", "Mg -0.81 2.22 2.21 0.00", "O 1.33 2.06 2.06 0.02", "O 1.28 1.99 -2.06 0.00", "O 1.28 -2.06 1.99 0.00", "O 3.34 -0.05 -2.09 0.00", "O -2.89 -2.16 -2.16 0.00", "O 3.35 -2.10 -0.04 0.00", "O 1.30 -2.11 -2.11 0.00", "O 3.40 2.01 -0.04 0.00", "O 3.40 -0.04 2.00 0.00"]}, "spin_on_all_atoms_by_element": {"HSE06": {"Li": 0.03, "Mg": 0.02, "N": 0.59, "O": 0.36}, "DD-PBE0": {"Li": 0.03, "Mg": 0.02, "N": 0.6, "O": 0.34}, "r²SCAN": {"Li": 0.03, "Mg": 0.02, "N": 0.57, "O": 0.38}, "PBEsol": {"Li": 0.03, "Mg": 0.03, "N": 0.52, "O": 0.41}}, "isotopes": {"¹⁴N": {"I": "1", "γ/2π_MHz/T": 3.078, "Q_barn": 0.02044, "natural_abundance_percent": 99.632, "tests_on_radicals": {"with s-like spin": {"all_electron_a_in_HSE06_MHz": 127, "VASP's_error_percent": {"HSE06": 2, "r²SCAN": 13, "PBEsol": 5}}, "with pure p spin": {"all_electron_a_in_HSE06_MHz": 26.2, "VASP's_error_percent": {"HSE06": 6, "r²SCAN": 67, "PBEsol": 22}}, "VASP's_error_in_b_in_HSE06_percent": 3}}, "⁷Li": {"I": "3/2", "γ/2π_MHz/T": 16.548, "Q_barn": -0.04, "natural_abundance_percent": 92.41, "tests_on_radicals": {"with s-like spin": {"all_electron_a_in_HSE06_MHz": 385, "VASP's_error_percent": {"HSE06": -5, "r²SCAN": -7, "PBEsol": -4}}}}, "¹⁷O": {"I": "5/2", "γ/2π_MHz/T": -5.774, "Q_barn": -0.0256, "natural_abundance_percent": 0.038, "tests_on_radicals": {"with s-like spin": {"all_electron_a_in_HSE06_MHz": -275, "VASP's_error_percent": {"HSE06": 3, "r²SCAN": 15, "PBEsol": 6}}, "with pure p spin": {"all_electron_a_in_HSE06_MHz": -58.8, "VASP's_error_percent": {"HSE06": 5, "r²SCAN": 69, "PBEsol": 19}}, "VASP's_error_in_b_in_HSE06_percent": 2}}, "²⁵Mg": {"I": "5/2", "γ/2π_MHz/T": -2.608, "Q_barn": 0.199, "natural_abundance_percent": 10.0, "tests_on_radicals": {"with s-like spin": {"all_electron_a_in_HSE06_MHz": -177, "VASP's_error_percent": {"HSE06": 0, "r²SCAN": -6, "PBEsol": 0}}, "VASP's_error_in_b_in_HSE06_percent": 1}}}, "about_the_shells": "No symmetry was imposed on the runs. The approximate point group has those of the crystal's operations that keep the nearby atoms within 0.07 Å (0.2 Å in a flexible network, if its bonds match), and the main spins and their couplings within 15%, in HSE06 or on a mesh if one was run. Spins and tensors are averaged over it, since the supercell and its k-point often have less symmetry than the defect. Where they split like nuclei by more than that, the group found is too low. A shell is the nuclei of one element that lie about as far from the defect's middle and whose principal values match within about 5% of the largest, by symmetry or by chance. Its values are their mean, and its place, neighbours and axis are those of one of them. Only the defect's own atoms, those with the most spin and the most strongly coupled are given, and none that lies nearly as close to the defect's image in the next cell. The values are for one frozen structure, whose spin can be gathered on fewer atoms than ESR finds. A real centre that hops or tunnels between like distortions shows their average, and one on another of the host's sites may differ.", "approximate_point_group": "Cs", "shells": [{"nucleus": "¹⁴N", "count": 1, "role": "the defect's own and the one with the most spin in HSE06", "place_Å": "-0.09 0.55 0.55", "neighbours": "2 O at 1.36 Å, 1 Li at 1.86 Å and 3 Mg at 2.34 to 2.46 Å", "spin_on_each_atom": {"HSE06": 0.586, "DD-PBE0": 0.605, "r²SCAN": 0.57, "PBEsol": 0.524}, "spin_in_its_sphere_in_HSE06": {"s": 0.021, "p": 0.455}, "isotropic_a_MHz": {"HSE06": 37.5, "DD-PBE0": 42.7, "r²SCAN": 50.6, "PBEsol": 21.4}, "core's_part_of_a_in_HSE06_MHz": -37.3, "axial_b_MHz": {"HSE06": 38.2, "DD-PBE0": 39.3, "r²SCAN": 38.0, "PBEsol": 33.4}, "principal_values_in_HSE06_MHz": [114, -1.49, 0.12], "axis_of_b_in_HSE06": "0.67 0.52 0.52", "quadrupole_coupling_eQVzz/h_MHz": {"HSE06": 4.92, "DD-PBE0": 4.91, "r²SCAN": 5.0, "PBEsol": 4.91}, "η_in_HSE06": 0.42}, {"nucleus": "⁷Li", "count": 1, "role": "the defect's own", "place_Å": "-1.22 -0.50 -0.50", "from_the_nearest_atom_with_the_most_spin_Å": 1.86, "neighbours": "3 O at 1.84 to 1.85 Å, 1 N at 1.86 Å and 3 Mg at 2.45 Å", "spin_on_each_atom": {"HSE06": 0.032, "DD-PBE0": 0.032, "r²SCAN": 0.03, "PBEsol": 0.032}, "spin_in_its_sphere_in_HSE06": {"s": 0.003, "p": 0.006}, "isotropic_a_MHz": {"HSE06": 27.0, "DD-PBE0": 27.3, "PBEsol": 24.5}, "axial_b_MHz": {"HSE06": 5.08, "DD-PBE0": 5.2, "r²SCAN": 4.93, "PBEsol": 4.69}, "principal_values_in_HSE06_MHz": [37.2, 22.0, 21.8], "axis_of_b_in_HSE06": "0.59 0.57 0.57", "quadrupole_coupling_eQVzz/h_MHz": {"HSE06": -0.36, "DD-PBE0": -0.38, "r²SCAN": -0.36, "PBEsol": -0.32}, "η_in_HSE06": 0.03}, {"nucleus": "¹⁷O", "count": 2, "place_Å": "-0.64 1.73 0.15", "from_the_nearest_atom_with_the_most_spin_Å": 1.36, "neighbours": "1 N at 1.36 Å and 4 Mg at 2.13 to 2.41 Å", "spin_on_each_atom": {"HSE06": 0.157, "DD-PBE0": 0.152, "r²SCAN": 0.159, "PBEsol": 0.166}, "spin_in_its_sphere_in_HSE06": {"s": 0.003, "p": 0.121}, "isotropic_a_MHz": {"HSE06": -18.6, "DD-PBE0": -21.6, "r²SCAN": -26.9, "PBEsol": -8.51}, "core's_part_of_a_in_HSE06_MHz": 22.5, "axial_b_MHz": {"HSE06": -29.8, "DD-PBE0": -29.6, "r²SCAN": -29.5, "PBEsol": -29.2}, "principal_values_in_HSE06_MHz": [-78.2, 12.4, 9.94], "axis_of_b_in_HSE06": "0.69 0.53 0.50", "quadrupole_coupling_eQVzz/h_MHz": {"HSE06": -12.6, "DD-PBE0": -12.9, "r²SCAN": -12.5, "PBEsol": -11.7}, "η_in_HSE06": 0.33}, {"nucleus": "¹⁷O", "count": 1, "place_Å": "1.33 2.06 2.06", "from_the_nearest_atom_with_the_most_spin_Å": 2.56, "neighbours": "6 Mg at 2.09 to 2.15 Å", "spin_on_each_atom": {"HSE06": 0.024, "DD-PBE0": 0.022, "r²SCAN": 0.029, "PBEsol": 0.032}, "spin_in_its_sphere_in_HSE06": {"p": 0.02}, "isotropic_a_MHz": {"HSE06": -1.72, "DD-PBE0": -1.8, "r²SCAN": -3.76, "PBEsol": -1.17}, "core's_part_of_a_in_HSE06_MHz": 3.37, "axial_b_MHz": {"HSE06": -4.48, "DD-PBE0": -4.26, "r²SCAN": -5.28, "PBEsol": -5.3}, "principal_values_in_HSE06_MHz": [-10.7, 2.98, 2.52], "axis_of_b_in_HSE06": "-0.03 0.71 0.71", "quadrupole_coupling_eQVzz/h_MHz": {"HSE06": 0.91, "DD-PBE0": 0.9, "r²SCAN": 0.92, "PBEsol": 0.9}, "η_in_HSE06": 0.67}, {"nucleus": "²⁵Mg", "count": 1, "place_Å": "-0.81 2.22 2.21", "from_the_nearest_atom_with_the_most_spin_Å": 2.46, "neighbours": "6 O at 1.97 to 2.15 Å and 1 N at 2.46 Å", "spin_on_each_atom": {"HSE06": 0.003, "DD-PBE0": 0.003, "r²SCAN": 0.004, "PBEsol": 0.005}, "spin_in_its_sphere_in_HSE06": {"s": 0.001, "p": 0.001}, "isotropic_a_MHz": {"HSE06": -1.82, "DD-PBE0": -1.71, "r²SCAN": -1.82, "PBEsol": -2.21}, "axial_b_MHz": {"HSE06": -0.38, "DD-PBE0": -0.37, "r²SCAN": -0.39, "PBEsol": -0.41}, "principal_values_in_HSE06_MHz": [-2.58, -1.46, -1.41], "axis_of_b_in_HSE06": "-0.27 0.68 0.68", "quadrupole_coupling_eQVzz/h_MHz": {"HSE06": 2.64, "DD-PBE0": 2.64, "r²SCAN": 2.94, "PBEsol": 2.68}, "η_in_HSE06": 0.67}, {"nucleus": "²⁵Mg", "count": 2, "place_Å": "1.43 -0.02 2.23", "from_the_nearest_atom_with_the_most_spin_Å": 2.34, "neighbours": "5 O at 1.95 to 2.14 Å and 1 N at 2.34 Å", "spin_on_each_atom": {"HSE06": 0.005, "DD-PBE0": 0.004, "r²SCAN": 0.005, "PBEsol": 0.007}, "spin_in_its_sphere_in_HSE06": {"s": -0.001, "d": 0.001}, "isotropic_a_MHz": {"HSE06": 1.7, "DD-PBE0": 1.84, "r²SCAN": 1.38, "PBEsol": 0.91}, "axial_b_MHz": {"HSE06": 0.17, "DD-PBE0": 0.17, "r²SCAN": 0.16, "PBEsol": 0.18}, "principal_values_in_HSE06_MHz": [2.05, 1.65, 1.4], "axis_of_b_in_HSE06": "0.35 0.93 0.07", "quadrupole_coupling_eQVzz/h_MHz": {"HSE06": 7.0, "DD-PBE0": 7.09, "r²SCAN": 6.92, "PBEsol": 6.47}, "η_in_HSE06": 0.28}, {"nucleus": "²⁵Mg", "count": 2, "place_Å": "-3.00 2.00 -0.05", "from_the_nearest_atom_with_the_most_spin_Å": 3.3, "neighbours": "6 O at 2.03 to 2.38 Å", "spin_on_each_atom": {"HSE06": 0.003, "DD-PBE0": 0.003, "r²SCAN": 0.003, "PBEsol": 0.003}, "isotropic_a_MHz": {"HSE06": -0.41, "DD-PBE0": -0.39, "r²SCAN": -0.42, "PBEsol": -0.53}, "axial_b_MHz": {"HSE06": -0.21, "DD-PBE0": -0.21, "r²SCAN": -0.22, "PBEsol": -0.22}, "principal_values_in_HSE06_MHz": [-0.84, -0.21, -0.18], "axis_of_b_in_HSE06": "0.95 -0.31 0.10", "quadrupole_coupling_eQVzz/h_MHz": {"HSE06": 7.69, "DD-PBE0": 7.69, "r²SCAN": 7.64, "PBEsol": 7.21}, "η_in_HSE06": 0.1}, {"nucleus": "²⁵Mg", "count": 2, "place_Å": "-0.79 -2.25 1.99", "from_the_nearest_atom_with_the_most_spin_Å": 3.23, "neighbours": "6 O at 2.03 to 2.42 Å", "spin_on_each_atom": {"HSE06": 0.001, "DD-PBE0": 0.001, "r²SCAN": 0.001, "PBEsol": 0.002}, "isotropic_a_MHz": {"HSE06": -0.26, "DD-PBE0": -0.25, "r²SCAN": -0.28, "PBEsol": -0.36}, "axial_b_MHz": {"HSE06": -0.17, "DD-PBE0": -0.16, "r²SCAN": -0.17, "PBEsol": -0.17}, "principal_values_in_HSE06_MHz": [-0.59, -0.1, -0.09], "axis_of_b_in_HSE06": "0.10 0.93 -0.35", "quadrupole_coupling_eQVzz/h_MHz": {"HSE06": 8.15, "DD-PBE0": 8.14, "r²SCAN": 8.1, "PBEsol": 7.67}, "η_in_HSE06": 0.09}], "agreement_between_methods": {"about": "Each is against HSE06. The overlap is 1 − Σ|s − s′|/Σ(|s| + |s′|) over all atoms, and is 1 where their spins are the same. The counts and the mean are over the shells above that have a principal value of 5 MHz or more in HSE06, and the mean is of the changes' sizes, in the principal value whose axis lies nearest to that of HSE06's largest.", "DD-PBE0": {"overlap_of_the_atoms'_spins": 0.98, "shells_with_the_same_sign_of_a": "4 of 4", "same_strongest_shell": true, "mean_change_in_the_largest_principal_value_percent": 4}, "r²SCAN": {"overlap_of_the_atoms'_spins": 0.98, "shells_with_the_same_sign_of_a": "3 of 3", "same_strongest_shell": true, "mean_change_in_the_largest_principal_value_percent": 18}, "PBEsol": {"overlap_of_the_atoms'_spins": 0.94, "shells_with_the_same_sign_of_a": "4 of 4", "same_strongest_shell": true, "mean_change_in_the_largest_principal_value_percent": 14}}, "host_crystal": {"space_group": "Fm-3m", "primitive_cell_Å": ["2.1019 -2.1019 0.0000", "-2.1019 0.0000 -2.1019", "2.1019 2.1019 0.0000"], "supercell_matrix": [[1, 4, 5], [-1, -2, 3], [3, -2, -1]], "nearest_image_Å": 12.6}, "run_times": ["a rough start in PBEsol or PBEsol+U, an HSE06 relaxation, and the couplings in HSE06 and then in the three other methods, in VASP (160 atoms): 8,076 s on 16 vCPUs (AMD EPYC)."]}